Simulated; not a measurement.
{"formula": "BaPtH4", "space_group": "Immm", "property": "spin–orbit splittings at the band edges", "method": {"name": "r²SCAN with spin–orbit coupling", "program": "dft", "known_error": "In our tests on 11 semiconductors with no atom heavier than tellurium, r²SCAN's split-off energies were typically 5% under the measured ones (in Carrier and Wei, arXiv:cond-mat/0403409), while its gaps are usually too narrow, and its spin splittings have had only one test against measurement (Sakano et al., arXiv:1205.3005)."}, "notes": ["The bands, and so the gap, were made self-consistent with spin–orbit coupling, with no atom moved.", "The crystal has an inversion, which with time reversal keeps every level twofold, so no band's spins are split.", "Coordinates of k are in the reciprocal axes of the conventional cell.", "The remaining notes are on the crystal's structure and ground state.", "The gap in r²SCAN is typically 20 to 30% too narrow, by our tests.", "With spin–orbit coupling a gap in r²SCAN is usually too narrow, so it needn't be nearer the real one than the gap without."], "structure": {"cell": {"a": 4.562, "b": 5.042, "c": 7.422}, "sites": [["Ba", "2a", 0, 0, 0], ["Pt", "2c", 0.5, 0.5, 0], ["H", "8l", 0, 0.2337, 0.3462]], "relaxed_in": "r²SCAN", "starting_structure": "a calculated one from the Alexandria database"}, "values": {"r²SCAN_gap_without_the_coupling_eV": 2.45, "r²SCAN_gap_with_the_coupling_eV": 2.27, "valence_top_at": "near k = (0.53, 0.01, 0.04)", "conduction_bottom_at": "near k = (0.54, 0, 0)", "valence_spin_splitting_meV": 0, "valence_spin_splitting_coefficient_α_eV_Å": 0, "conduction_spin_splitting_meV": 0, "conduction_spin_splitting_coefficient_α_eV_Å": 0}, "ground_state": {"method": "r²SCAN", "program": "dft", "energy_above_hull_meV_per_atom": 0, "magnetic_order": "none"}, "notes_on_the_results": {"notes": ["Without the coupling, neither edge is a threefold level that lies clear of the other bands, so no split-off energy is given."]}, "run_times": {"this_property": ["r²SCAN+SOC single point with band energies (6 atoms, 5×5×5 k-mesh, with a search for the band edges over many further k-points): 8 s on 16 vCPUs (AMD EPYC)."]}}